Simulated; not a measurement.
{"formula": "CsDyS2", "space_group": "P6_3/mmc", "property": "Seebeck coefficient against doping and temperature", "of": {"carriers": "electrons"}, "method": {"name": "Boltzmann equation at a constant relaxation time, on HSE06's bands without spin–orbit coupling, as our own script fitted them to its levels and r²SCAN's", "program": "Our DFT code and BoltzTraP2 26.3.1", "known_error": "In our only tests with gaps over 1 eV in r²SCAN, on three oxides and TiCoSb, whose gaps reach 2.2 eV, it fell short of all 14 measured coefficients, typically by a third. Those tests were with spin–orbit coupling. Our checks add no k-points between the lines that a note describes, so a value can occasionally be off by several times what they show, above all where many bands cross near an edge, as in a supercell."}, "notes": ["Each mass is that of one parabolic band with as many electrons and the same conductivity or Seebeck coefficient.", "The values without an axis are for grains of all orientations side by side.", "While one sign of carrier conducts, the coefficient depends on how the relaxation time changes with energy, and not on its length. The second set of values has scattering in proportion to the density of states, which in doped crystals missed measurements by more, nearly always falling short, and sometimes had the wrong sign.", "The highest power factor is sought among the dopings of 10¹⁷ to 10²¹ per cm³ that give the coefficient the carriers' own sign, and leave the Fermi level within 0.5 eV of the gap.", "Doping only moves the Fermi level in the static crystal's bands, which is crude at 10²¹ per cm³. Phonon drag and polarons are left out, and whether the crystal can be so doped or so heated isn't calculated.", "The remaining notes are on the crystal's structure and ground state.", "Dy is calculated as trivalent, with its 4f electrons held in the core, so their moment and levels are left out. Its PAW file is pslibrary's, regenerated with an added f projector that was set by agreement with VASP.", "The gap in r²SCAN+rVV10 is usually too narrow, but the 4f levels that are left out, above all Pr's and Tb's, can really lie inside a wide gap, and make the real one narrower still."], "caution": "Some of these results are doubtful; see the notes after them.", "structure": {"cell": {"a": 4.051, "c": 16.008}, "sites": [["Cs", "2c", "1/3", "2/3", 0.25], ["Dy", "2a", 0, 0, 0], ["S", "4f", "1/3", "2/3", 0.5916]], "relaxed_in": "r²SCAN+rVV10", "starting_structure": "a calculated one from the Materials Project"}, "values": {"net_doping_per_cm3": [1e+18, 1e+19, 1e+20, 1e+21], "seebeck_coefficient_microvolt_per_K": {"300 K": [-508, -312, -134, -35], "600 K": [-599, -402, -211, -69], "900 K": [-653, -455, -261, -98]}, "seebeck_coefficient_with_scattering_by_density_of_states_microvolt_per_K": {"300 K": [-463, -268, -99, -20], "600 K": [-551, -354, -168, -40], "900 K": [-603, -405, -213, -61]}, "seebeck_coefficient_by_axis_microvolt_per_K": {"a": {"300 K": [-508, -312, -134, -37], "600 K": [-599, -402, -212, -72], "900 K": [-655, -457, -263, -104]}, "c": {"300 K": [-507, -311, -134, -32], "600 K": [-599, -401, -211, -60], "900 K": [-649, -451, -256, -83]}}, "conductivity_over_relaxation_time_1e18_per_ohm_m_s": {"300 K": [0.059, 0.59, 5.8, 54], "600 K": [0.057, 0.57, 5.7, 53], "900 K": [0.056, 0.56, 5.5, 52]}, "conductivity_over_relaxation_time_by_axis_1e18_per_ohm_m_s": {"a": {"300 K": [0.062, 0.62, 6.1, 57], "600 K": [0.061, 0.61, 6.0, 57], "900 K": [0.059, 0.59, 5.9, 56]}, "c": {"300 K": [0.052, 0.52, 5.1, 47], "600 K": [0.051, 0.51, 5.0, 46], "900 K": [0.049, 0.49, 4.9, 43]}}, "fermi_level_above_the_conduction_band_bottom_eV": {"300 K": [-0.09, -0.03, 0.06, 0.3], "600 K": [-0.23, -0.11, 0.03, 0.3], "900 K": [-0.4, -0.22, -0.02, 0.28]}, "conductivity_mass_in_electron_masses": {"300 K": [0.48, 0.48, 0.49, 0.53], "600 K": [0.49, 0.49, 0.5, 0.53], "900 K": [0.5, 0.5, 0.51, 0.54]}, "seebeck_mass_in_electron_masses": {"300 K": [1.1, 1.1, 1.1, 1.2], "600 K": [1.1, 1.1, 1.1, 1.2], "900 K": [1.1, 1.1, 1.2, 1.2]}, "highest_power_factor_over_relaxation_time_1e10_W_per_m_K2_s": {"300 K": 10, "600 K": 30, "900 K": 53}, "doping_at_that_power_factor_per_cm3": {"300 K": 1e+20, "600 K": 3e+20, "900 K": 5e+20}, "seebeck_coefficient_at_that_power_factor_microvolt_per_K": {"300 K": -132, "600 K": -130, "900 K": -135}, "gap_of_these_bands_eV": 3.07}, "ground_state": {"method": "r²SCAN+rVV10", "program": "our DFT code", "energy_above_hull_meV_per_atom": 0, "magnetic_order_without_4f_moments": "none"}, "notes_on_the_results": {"notes": ["The bands are r²SCAN's, corrected by a fit to HSE06's own levels at 58 k-points. Near the edges the fit misses a point that is left out of it by about 1 meV, on average.", "The bands have a gap of 3.07 eV, against a gap of 2.53 eV in r²SCAN. The 4f electrons of Dy are held in the core. That leaves out their moments, which would scatter the carriers, and their levels, which may lie in the gap and trap them.", "These bands leave out spin–orbit coupling, which our DFT code can't give with the PAW files that we made to hold 4f in the core. It would change the coefficient wherever it splits or moves a band's edge. In VASP's r²SCAN, the bands have a gap of 2.49 eV with it, and a gap of 2.55 eV without.", "The sums count the calculated bands' states within 1.2 eV of the band edges, with BoltzTraP2's limit on the Fermi function's argument (fd._FD_XMAX) set to 60. For the second set, our script finds the mean squared velocity at each energy in bins of 0.005 meV, on up to eight randomly shifted k-meshes.", "BoltzTraP2 interpolated the bands from 165 k-points that symmetry leaves distinct, and misses further points near the edges by about 6 meV. The crystal's lattice planes lie up to 16.0 Å apart, so each k-point near a band edge was put on a line of 12 across the zone, at right angles to those planes. As a check, the sums were repeated with lines of half as many, and with a Fourier series that is smoother from one line to the next, each time with other random shifts. That changes the given tables of Seebeck coefficients and conductivities by 5% or less, with a coefficient's size taken as at least 86 μV/K and at most 500."]}, "run_times": {"this_property": ["Our DFT code, r²SCAN single point, 2 runs (8 atoms): 6 s (72 k-points) and 8 s (243 k-points) on 4 vCPUs (Intel Xeon).", "Our DFT code, r²SCAN single point with band energies, 6 runs (8 atoms, 72 k-points): from 7 s (bands at 8 k-points) to 16 s (bands at 71 k-points) on 4 vCPUs (Intel Xeon), summing to 62 s.", "Gaussian-process model of a hybrid's correction to the bands, 3 runs: 1 to 2 s each on 4 vCPUs (AMD EPYC), summing to 5 s.", "Our DFT code, HSE06 single point with band energies, 2 runs (8 atoms, 50 k-points, light settings): 3.1 min (bands at 20 k-points) and 4.6 min (bands at 28 k-points) on 16 vCPUs (Intel Xeon).", "Our DFT code, r²SCAN single point with band energies (8 atoms, 72 k-points, bands at 104 k-points): 11 s on 16 vCPUs (Intel Xeon).", "BoltzTraP2, band interpolation and Boltzmann transport, 3 runs (8 atoms, 8 bands): from 20 s to 21 s (both of those: 165 irreducible k-points) on 4 vCPUs (AMD EPYC), summing to 61 s.", "Together these used 2.3 vCPU-hours."]}}